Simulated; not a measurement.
{"formula": "SrLaGa3O7", "space_group": "Cmm2", "property": "Seebeck coefficient against doping and temperature", "of": {"carriers": "holes"}, "method": {"name": "Boltzmann equation at a constant relaxation time, on r²SCAN's bands with spin–orbit coupling", "program": "The DFT code and BoltzTraP2 26.3.1", "known_error": "In our only tests with gaps over 1 eV in r²SCAN, on three oxides and TiCoSb, whose gaps reach 2.2 eV, it fell short of all 14 measured coefficients, typically by a third. Our checks add no k-points between the lines that a note describes, so a value can occasionally be off by several times what they show, above all where many bands cross near an edge, as in a supercell."}, "notes": ["Each mass is that of one parabolic band with as many holes and the same conductivity or Seebeck coefficient.", "The values without an axis are for grains of all orientations side by side.", "While one sign of carrier conducts, the coefficient depends on how the relaxation time changes with energy, and not on its length. The second set of values has scattering in proportion to the density of states, which in doped crystals missed measurements by more, nearly always falling short, and sometimes had the wrong sign.", "Doping only moves the Fermi level in the static crystal's bands, which is crude at 10²¹ per cm³. Phonon drag and polarons are left out, and whether the crystal can be so doped or so heated isn't calculated.", "The remaining notes are on the crystal's structure and ground state.", "The gap in r²SCAN is typically 20 to 30% too narrow, by our tests."], "caution": "Some of these results are doubtful; see the notes after them.", "structure": {"cell": {"a": 11.395, "b": 11.372, "c": 5.336}, "sites": [["Sr", "4e", 0, 0.1616, 0], ["La", "4d", 0.3364, 0, 0.0173], ["Ga", "4c", 0.25, 0.25, 0.51], ["Ga", "4d", 0.144, 0, 0.4751], ["Ga", "4e", 0, 0.3565, 0.5426], ["O", "2a", 0, 0, 0.3273], ["O", "2b", 0, 0.5, 0.7067], ["O", "4d", 0.1485, 0, 0.8119], ["O", "4e", 0, 0.3683, 0.205], ["O", "8f", 0.1264, 0.2918, 0.7114], ["O", "8f", 0.2158, 0.1241, 0.305]], "relaxed_in": "r²SCAN", "starting_structure": "a calculated one from the Alexandria database"}, "values": {"net_doping_per_cm3": [1e+18, 1e+19, 1e+20, 1e+21], "seebeck_coefficient_microvolt_per_K": {"300 K": [624, 427, 240, 103], "600 K": [746, 548, 351, 168], "900 K": [804, 606, 408, 216]}, "seebeck_coefficient_with_scattering_by_density_of_states_microvolt_per_K": {"300 K": [539, 341, 152, 9], "600 K": [658, 460, 264, 81], "900 K": [727, 528, 330, 139]}, "seebeck_coefficient_by_axis_microvolt_per_K": {"a": {"300 K": [611, 413, 226, 95], "600 K": [733, 535, 338, 156], "900 K": [791, 592, 395, 202]}, "b": {"300 K": [676, 479, 292, 137], "600 K": [788, 589, 392, 203], "900 K": [833, 634, 436, 240]}, "c": {"300 K": [629, 431, 241, 78], "600 K": [728, 530, 333, 145], "900 K": [801, 602, 405, 216]}}, "conductivity_over_relaxation_time_1e18_per_ohm_m_s": {"300 K": [0.011, 0.11, 0.99, 6.4], "600 K": [0.0052, 0.052, 0.5, 4.0], "900 K": [0.0032, 0.032, 0.31, 2.7]}, "conductivity_over_relaxation_time_by_axis_1e18_per_ohm_m_s": {"a": {"300 K": [0.022, 0.22, 2.0, 12], "600 K": [0.0097, 0.096, 0.93, 7.1], "900 K": [0.0055, 0.055, 0.54, 4.7]}, "b": {"300 K": [0.0054, 0.054, 0.53, 5.0], "600 K": [0.0038, 0.038, 0.38, 3.5], "900 K": [0.0028, 0.028, 0.27, 2.6]}, "c": {"300 K": [0.0046, 0.046, 0.44, 2.8], "600 K": [0.0021, 0.021, 0.2, 1.5], "900 K": [0.0012, 0.012, 0.12, 1.0]}}, "fermi_level_below_the_valence_band_top_eV": {"300 K": [-0.12, -0.06, 0.0, 0.08], "600 K": [-0.33, -0.22, -0.1, 0.04], "900 K": [-0.57, -0.4, -0.22, -0.03]}, "conductivity_mass_in_electron_masses": {"300 K": [2.6, 2.6, 2.8, 4.4], "600 K": [5.4, 5.4, 5.6, 7.0], "900 K": [8.9, 8.9, 9.1, 10]}, "seebeck_mass_in_electron_masses": {"300 K": [2.8, 2.8, 2.9, 3.7], "600 K": [3.5, 3.5, 3.6, 3.6], "900 K": [3.7, 3.7, 3.7, 3.7]}, "highest_power_factor_over_relaxation_time_1e10_W_per_m_K2_s": {"300 K": 7.4, "600 K": 12, "900 K": 13}, "doping_at_that_power_factor_per_cm3": {"300 K": 5e+20, "600 K": 8e+20, "900 K": 1e+21}, "seebeck_coefficient_at_that_power_factor_microvolt_per_K": {"300 K": 138, "600 K": 182, "900 K": 216}, "gap_of_these_bands_eV": 3.98}, "ground_state": {"method": "r²SCAN", "program": "dft", "energy_above_hull_meV_per_atom": 0, "magnetic_order": "none"}, "notes_on_the_results": {"notes": ["The bands have a gap of 3.98 eV, against a gap of 3.98 eV without spin–orbit coupling. r²SCAN puts empty f bands too low and filled ones too high, so these results would be unreliable if the narrow f bands of La lay near a band edge, which this calculation doesn't tell.", "Within 0.3 eV of their top, the valence bands have maxima at Γ (one valley), at Γ (one valley, 0.07 eV lower), at a point near k = (0.79, 0, 0.1) (2 valleys, 0.19 eV lower) and at the zone-boundary point k = (1, 0, 0) (one valley, in one spin–orbit branch, 0.22 eV lower). Here k is in the reciprocal axes of the conventional cell. Valleys with a barrier of under 15 meV between them count as one. Where the coupling parts the spins, a valley that is named for a point may lie beside it. Where two bands cross, the interpolation can make the crossing look like a valley.", "The sums count the calculated bands' states within 1.2 eV of the band edges, with BoltzTraP2's limit on the Fermi function's argument (fd._FD_XMAX) set to 60. For the second set, our script finds the mean squared velocity at each energy in bins of 0.005 meV, on up to eight randomly shifted k-meshes.", "BoltzTraP2 interpolated the bands from 394 k-points that symmetry leaves distinct, and misses further points near the edges by about 1 meV. The crystal's lattice planes lie up to 8.0 Å apart, so each k-point near a band edge was put on a line of 16 across the zone, at right angles to those planes. As a check, the sums were repeated with lines of half as many, with other random shifts. That changes the given tables of Seebeck coefficients and conductivities by 2% or less, with a coefficient's size taken as at least 86 μV/K and at most 500.", "The highest power factor is sought among the dopings of 10¹⁷ to 10²¹ per cm³ that give the coefficient the carriers' own sign, and leave the Fermi level within 0.5 eV of the gap. At 900 K it is still rising at one of those limits."]}, "run_times": {"this_property": ["r²SCAN+SOC single point with band energies, 3 runs (24 atoms, 24 k-points): from 25 s (bands at 27 k-points) to 56 s (bands at 33 k-points) on 16 vCPUs, summing to 2.1 min.", "r²SCAN+SOC single point with band energies, 2 runs (24 atoms, 24 k-points): 2.2 min (bands at 154 k-points) and 7.0 min (bands at 155 k-points) on 16 vCPUs (Intel Xeon).", "BoltzTraP2, band interpolation and Boltzmann transport, 2 runs (24 atoms, 40 bands): 44 s (261 irreducible k-points) and 46 s (394 irreducible k-points) on 4 vCPUs (AMD EPYC).", "BoltzTraP2, band interpolation and search for valleys (24 atoms, 40 bands, 91 irreducible k-points): 2 s on 4 vCPUs (Intel Xeon).", "Together these used 3.1 vCPU-hours."]}}